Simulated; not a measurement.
{"formula": "Cs3IBr2", "space_group": "P-3m1", "property": "refractive index and optical absorption", "method": {"name": "r²SCAN+rVV10 by independent particles, moved to HSE06's gap, without excitons, local fields, phonons or spin–orbit coupling", "program": "dft", "known_error": "In our tests on 54 crystals with direct gaps over 1.2 eV, it missed the refractive index measured below the gap by 3% on average, while Abbe numbers were about a quarter too high, and absorption near the edge was often only half the measured."}, "notes": ["If p, d or f levels of I form a band edge, spin–orbit coupling mixes them, which can shrink the spread between polarisations.", "The onsets rest on HSE06's gap, which is too narrow in such halides, and leave out excitons, which lower a real edge and so take back part of that error. In our tests on five, that gap lay from 1.5 eV under the measured edge of absorption to 0.3 above it.", "The remaining notes are on the crystal's structure and ground state.", "The gap of a halide in r²SCAN+rVV10 is typically 25 to 35% too narrow, by our tests.", "With spin–orbit coupling a gap in r²SCAN+rVV10 is usually too narrow, so it needn't be nearer the real one than the gap without."], "caution": "Some of these results are doubtful; see the notes after them.", "structure": {"cell": {"a": 5.211, "c": 12.759}, "sites": [["Cs", "1a", 0, 0, 0], ["Cs", "2d", "1/3", "2/3", 0.3171], ["I", "1b", 0, 0, 0.5], ["Br", "2d", "1/3", "2/3", 0.8416]], "relaxed_in": "r²SCAN+rVV10", "starting_structure": "a calculated one from the Open Quantum Materials Database"}, "values": {"refractive_index_at_long_wavelengths": 1.65, "electronic_permittivity": 2.73, "refractive_index_at_589_nm": 1.68, "birefringence_at_long_wavelengths": 0.003, "birefringence_at_589_nm": 0.003, "abbe_number": 32, "onset_of_direct_absorption_at_1_per_μm_eV": 5.05, "onset_above_band_gap_eV": 0.08, "onset_of_direct_absorption_at_10_per_μm_eV": 5.69, "direct_absorption_at_589_nm_per_μm": 0, "efficiency_of_an_ideal_solar_cell_0.5_μm_thick_by_direct_absorption_percent": 0.0}, "ground_state": {"method": "r²SCAN+rVV10", "program": "dft", "energy_above_hull_meV_per_atom": 44, "magnetic_order": "none"}, "notes_on_the_results": {"notes": ["Every transition is moved up by 0.59 eV, which makes the least direct gap 4.97 eV, as in HSE06. That is also its band gap.", "The transition across r²SCAN+rVV10's least direct gap, at Γ, is allowed: its Kane energy 2|p|²/m is 2.07 eV, as a mean over polarisations (3.1 across c and 0.00 along c). That is summed over the 2 transitions within about 0.03 eV of the lowest.", "Some polarisation reaches 1 per μm at 5.01 eV, and at 5.23 eV all of them do, a spread of 0.22 eV. By axis, it is first reached at 5.01 eV across c and 5.23 eV along c.", "Up to 12 eV, the mean ε₂, smoothed by 0.1 eV, has peaks of 3.0 at 7.3 eV and 3.7 at 9.1 eV.", "Spin–orbit coupling, which is left out, narrows the least direct gap by 0.32 eV, and may move the onsets by as much."]}, "run_times": {"this_property": ["HSE06 single point with band energies (6 atoms, 36 k-points, bands at 3 k-points): 15 s on 16 vCPUs (AMD EPYC).", "r²SCAN+rVV10 single point with independent-particle optics (6 atoms, 81 k-points, 78 bands, k·p interpolation between the k-points): 27 s on 4 vCPUs (AMD EPYC).", "r²SCAN+rVV10 single point with independent-particle optics (6 atoms, 81 k-points, 1 k-point for the optics, 22 empty bands): 17 s on 4 vCPUs (AMD EPYC).", "Together these used 6.9 vCPU-minutes."]}}